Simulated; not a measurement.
{"formula": "PtHBr", "space_group": "Ama2", "property": "spin–orbit splittings at the band edges", "method": {"name": "r²SCAN with spin–orbit coupling", "program": "dft", "known_error": "In our tests on 11 semiconductors with no atom heavier than tellurium, r²SCAN's split-off energies were typically 5% under the measured ones (in Carrier and Wei, arXiv:cond-mat/0403409), while its gaps are usually too narrow, and its spin splittings have had only one test against measurement (Sakano et al., arXiv:1205.3005)."}, "notes": ["The bands, and so the gap, were made self-consistent with spin–orbit coupling, with no atom moved.", "Coordinates of k are in the reciprocal axes of the conventional cell.", "The remaining notes are on the crystal's structure and ground state.", "In our tests on compounds of Rh, Ir, Pd, Pt or Au with oxygen or a halogen, the gap in r²SCAN+rVV10 was typically 30 to 50% narrower than HSE06's, which may itself be too wide.", "With spin–orbit coupling a gap in r²SCAN+rVV10 is usually too narrow, so it needn't be nearer the real one than the gap without."], "values": {"r²SCAN_gap_without_the_coupling_eV": 1.83, "r²SCAN_gap_with_the_coupling_eV": 1.5, "valence_top_at": "near k = (0.22, 0.5, 0.5)", "conduction_bottom_at": "near k = (0.38, 0, 0.47)", "valence_spin_splitting_meV": 310, "conduction_spin_splitting_meV": 260}, "structure": {"cell": {"a": 3.734, "b": 15.245, "c": 3.753}, "sites": [["Pt", "4b", 0.25, 0.0613, 0], ["H", "4a", 0, 0, 0.2782], ["Br", "4b", 0.25, 0.3359, 0.3563]], "relaxed_in": "r²SCAN+rVV10", "starting_structure": "a calculated one from the Open Quantum Materials Database"}, "ground_state": {"method": "r²SCAN+rVV10", "program": "dft", "energy_above_hull_meV_per_atom": 25, "magnetic_order": "none"}, "notes_on_the_results": {"notes": ["Without the coupling, neither edge is a threefold level that lies clear of the other bands, so no split-off energy is given.", "Spins at the valence edge: the band's two branches lie 308 meV apart. The edge is a valley away from the k-points at which time reversal makes them meet, so it has no linear coefficient. Of such points the band comes nearest to the edge at the zone-boundary point k = (0, 0.5, 0.5), 96 meV lower, near which its branches part by 2αk, with α of 0.36 eV Å along [1 0 0], 0.22 roughly along [0 0 1], and next to nothing at right angles to both.", "Spins at the conduction edge: the band's two branches lie 257 meV apart, with their spins along [0 1 0]. The edge is a valley away from the k-points at which time reversal makes them meet, so it has no linear coefficient. Of such points the band comes nearest to the edge at the zone-boundary point k = (0, 1, 0), 165 meV higher, near which its branches part by 2αk, with α of 0.28 eV Å along [1 0 0], 0.07 along [0 1 0], and next to nothing at right angles to both."]}, "run_times": {"this_property": ["r²SCAN single point, 2 runs (6 atoms): 7 s (384 k-points) and 9 s (72 k-points) on 4 vCPUs (Intel Xeon).", "r²SCAN single point with band energies, 4 runs (6 atoms, 72 k-points): from 4 s (bands at 10 k-points) to 9 s (bands at 14 k-points) on 4 vCPUs (Intel Xeon), summing to 26 s.", "r²SCAN+SOC single point with band energies (6 atoms, 72 k-points, with a search for the band edges over many further k-points): 10 s on 16 vCPUs (Intel Xeon).", "Together these used 5.5 vCPU-minutes."]}}